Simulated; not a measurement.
{"formula": "C8H12FeN2O4S", "space_group": "Pmc2_1", "property": "band gap", "method": {"name": "HSE06, without phonons or spin–orbit coupling", "program": "dft", "known_error": "In our tests on 44 magnetic insulators of 3d metals, HSE06 missed the measured gap, mostly an edge of absorption, by 0.7 eV on average, and was usually too wide."}, "notes": ["Whether the gap is direct is judged in the zone of the magnetic cell, which is twice as large as the crystal's primitive cell and folds its bands.", "Excitations within a partly filled d shell can absorb light far below this gap.", "The remaining notes are on the crystal's structure and ground state.", "r²SCAN+rVV10 can choose the wrong magnetic order, or give one to a crystal that really has none."], "values": {"band_gap_eV": 3.93, "gap_type": "direct", "least_direct_gap_eV": 3.93}, "structure": {"cell": {"a": 10.848, "b": 4.837, "c": 9.603}, "sites": [["N", "4c", 0.3438, 0.0664, 0], ["H", "2a", 0, 0.1346, 0.3644], ["H", "2a", 0, 0.6078, 0.2161], ["H", "4c", 0.1977, 0.4216, 0.1311], ["H", "4c", 0.2158, 0.2166, 0.422], ["H", "4c", 0.2382, 0.0793, 0.8206], ["H", "4c", 0.3376, -0.025, 0.6037], ["H", "4c", 0.364, 0.2717, -0.0058], ["Fe", "2b", 0.5, 0.1516, 0.4154], ["C", "2a", 0, 0.0313, 0.9408], ["C", "2a", 0, 0.4457, 0.1379], ["C", "4c", 0.1122, 0.1329, 0.989], ["C", "4c", 0.1118, 0.3421, 0.089], ["C", "4c", 0.2276, 0.0076, 0.9281], ["O", "2b", 0.5, 0.1064, 0.7474], ["O", "2b", 0.5, 0.4506, 0.5696], ["O", "4c", 0.3897, 0.4596, 0.286], ["S", "2b", 0.5, 0.4102, 0.7236]], "relaxed_in": "r²SCAN+rVV10", "starting_structure": "a measured one from the Crystallography Open Database"}, "ground_state": {"method": "r²SCAN+rVV10", "program": "dft", "energy_above_hull_meV_per_atom": 163, "band_gap_eV": 1.32, "magnetic_order": "antiferromagnetic"}, "run_times": {"this_property": ["HSE06 single point with band energies (112 atoms, 6 k-points, bands at 4 k-points, spin-polarised): 3.2 min on 32 vCPUs (AMD EPYC)."]}}